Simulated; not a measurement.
{"material": "amorphous As₁₀Se₆₀S₃₀", "nominal_atomic_percent": {"As": 10.0, "S": 30.0, "Se": 60.0}, "how_its_cells_were_made": "A learned potential (a NEP) cooled 6 melts of about 100 atoms (starting temperature 1200 K) at 0.7 K/ps, under 0.3 GPa, and another, PET-MAD, annealed them. VASP, in r²SCAN+rVV10 without spin, then relaxed each glass's atoms and volume at 0 K. The melts were cooled under a load, which was chosen to bring six trial glasses near their measured densities. So fast a quench leaves more disorder than a real glass has, and the composition may really crystallise or unmix.", "cell": "Number 2 of 6. One cell's values scatter about the glass's.", "atoms_in_the_cell": {"As": 10, "S": 30, "Se": 60}, "structure": {"method": "A learned potential's quench, last relaxed in r²SCAN+rVV10 by our DFT code.", "cubic_cell_side_angstrom": 14.248, "positions_angstrom": {"As": [[2.92, 14.08, 6.58], [2.15, 1.62, 4.82], [4.93, 10.76, 10.74], [0.93, 6.04, 13.95], [3.62, 9.2, 1.91], [12.99, 10.82, 0.04], [5.14, 13.96, 12.08], [12.6, 12.6, 9.51], [6.82, 6.02, 9.78], [1.55, 6.75, 3.99]], "S": [[13.17, 3.35, 4.69], [10.9, 11.57, 13.72], [7.64, 8.73, 0.18], [3.31, 10.84, 9.08], [0.94, 1.79, 8.59], [9.93, 1.35, 13.29], [14.14, 5.29, 8.89], [2.35, 5.04, 2.7], [3.85, 12.11, 12.22], [1.31, 0.21, 9.88], [8.21, 14.02, 1.4], [12.62, 5.61, 7.65], [5.49, 1.49, 5.79], [8.57, 12.01, 4.23], [5.9, 6.29, 7.69], [1.45, 0.69, 2.85], [0.15, 7.96, 6.81], [6.18, 7.34, 0.37], [10.13, 10.91, 4.84], [4.85, 14.07, 9.78], [3.45, 4.47, 10.17], [5.73, 4.27, 7.47], [10.2, 5.33, 10.51], [6.15, 6.7, 2.37], [10.2, 3.56, 5.95], [0.31, 4.07, 12.92], [0.35, 2.79, 0.27], [12.77, 4.26, 2.9], [7.94, 14.09, 8.48], [1.7, 6.75, 11.95]], "Se": [[3.26, 8.43, 4.16], [7.41, 13.13, 12.1], [10.23, 10.6, 11.86], [10.61, 7.51, 10.95], [4.5, 8.66, 11.79], [13.16, 1.62, 7.77], [12.42, 7.88, 7.83], [7.44, 8.21, 10.56], [7.07, 10.8, 7.89], [12.91, 8.36, 13.56], [3.9, 9.05, 8.0], [8.64, 3.95, 2.88], [2.19, 8.84, 12.46], [8.15, 1.17, 11.97], [0.99, 3.68, 5.37], [8.25, 4.18, 5.26], [5.6, 9.74, 6.45], [6.45, 4.51, 2.33], [0.81, 12.88, 6.71], [1.46, 6.91, 8.21], [11.55, 1.89, 11.93], [10.23, 11.31, 7.09], [8.94, 5.42, 8.74], [3.81, 12.74, 4.86], [13.27, 12.24, 3.3], [3.67, 3.67, 8.17], [9.17, 14.05, 3.39], [6.32, 1.29, 9.17], [10.38, 6.55, 0.4], [2.16, 11.18, 1.65], [2.92, 0.99, 1.25], [0.06, 7.72, 2.37], [4.38, 3.03, 11.67], [6.42, 1.0, 1.51], [13.31, 13.23, 1.23], [9.76, 1.0, 8.61], [4.29, 2.59, 4.27], [9.42, 4.42, 14.14], [13.51, 0.13, 5.84], [0.23, 11.66, 12.54], [10.31, 12.39, 10.34], [7.86, 4.67, 12.35], [8.61, 9.2, 8.75], [13.68, 10.72, 10.53], [4.58, 13.61, 1.51], [1.27, 11.43, 3.8], [6.04, 13.73, 5.15], [12.91, 14.12, 12.21], [0.77, 0.89, 11.89], [12.93, 7.37, 11.41], [12.76, 8.74, 3.8], [10.25, 1.37, 6.29], [11.1, 7.1, 4.14], [12.63, 2.75, 1.29], [3.11, 5.63, 0.71], [5.68, 10.24, 2.71], [12.53, 11.03, 7.53], [6.57, 10.68, 0.61], [9.63, 7.6, 2.39], [5.53, 4.42, 13.12]]}}, "density": {"method": "The volume that VASP's r²SCAN+rVV10 gave after the learned potential's quench.", "known_error": "It was about 4% under the measured density in 32 chalcogenide glasses and films.", "g_per_cm3": 3.7}, "thermal_conductivity": {"method": "Calculated by the harmonic theory of Allen and Feldman, in r²SCAN+rVV10 without spin, by our plane-wave PAW DFT code. That relaxed the cell's atoms again at its volume, to 0.003 eV/Å, and found its force constants by perturbation theory, at 300 eV and Γ. They were interpolated to 4×4×4 wavevectors, with the long-ranged forces of the Born charges. A mode's diffusivity sums its couplings to the others by the heat flux, and we gave that sum's delta function a Gaussian's standard deviation of 0.4 meV, which is four spacings of the lower half of the modes. The modes have Bose–Einstein statistics, and the structure is frozen at every temperature. Anharmonicity, the long free paths of sound waves, any electrons' heat and a film's interfaces are left out.", "known_error": "It usually reads low, and it failed its check on changes. For about 35 chalcogenide glasses and films at room temperature, it gave a median of about 0.75 of the measured value, and 0.6 to 1.15 for eight in ten. Most bulk selenides read about 0.7, as did Ge₂Sb₂Te₅, the best-measured film, while one laboratory's films and two Te-rich glasses mostly read high. It followed the changes among bulk Ge–Ga–Se glasses, but among like tellurides it did worse than assuming none. Other temperatures are unchecked, and many such glasses soften or crystallise below 600 K.", "cautions": ["Some of these results are doubtful; see the notes after them."], "at_300_k_w_per_m_k": 0.134, "along_x_y_and_z_at_300_k_w_per_m_k": [0.144, 0.131, 0.128], "by_temperature_w_per_m_k": {"100 K": 0.125, "150 K": 0.13, "200 K": 0.133, "250 K": 0.134, "300 K": 0.134, "400 K": 0.135, "500 K": 0.135, "600 K": 0.135}, "notes_on_the_results": {"cautions": ["In this cell, some interpolated modes away from Γ are imaginary, and are left out."]}}, "dielectric_response": {"method": "Perturbation theory in r²SCAN+rVV10 by our DFT code, on one shifted k-point, with the ions' part from the harmonic modes at Γ. One soft mode can dominate that part in a cell.", "known_error": "These weren't checked against measurements, and defect levels in a quenched cell's gap can inflate them. In 99 chalcogenide cells the electronic constant was a median 6% above that of a method in VASP, and the static one 9%.", "electronic_dielectric_constant": 7.34, "static_dielectric_constant": 10.1, "mean_born_charges_e": {"As": 1.62, "S": -0.28, "Se": -0.13}}, "run_times": ["r²SCAN+rVV10 relaxation, perturbation theory with a field and Allen–Feldman sums in our DFT code (100 atoms): 1,076 s on 16 vCPUs (AMD EPYC)."]}